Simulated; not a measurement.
{"formula": "ScS", "space_group": "P6_3/mmc", "property": "optical response and colour of a metal", "method": {"name": "r²SCAN", "program": "dft", "known_error": "In our tests on 21 metals, its reflectance near 633 nm missed the measured one by 4 percentage points in the median, but by 19 to 28 in copper, TiN and AuAl₂, and in an earlier test by 38 in VN."}, "notes": ["The spectrum is that of independent particles, without local fields or spin–orbit coupling. The free electrons' damping isn't calculated, but taken as 0.1 eV. The transitions between bands are smeared by 0.1 eV, and their lifetimes, which would smooth peaks and dips, are left out.", "A reflectance is a flat surface's at normal incidence, and the colour is that of its mirror reflection in daylight. They and ε are means over polarisations. The film is free-standing and has that mean ε, and the sunlight is AM1.5G. The sphere is far smaller than the wavelength, and a value for a range is a mean over photon energy.", "The lowest plasmon is taken as the first energy at which ε₁ rises through zero with an ε₂ under 2, or under 5 if that zero is sharp. The strongest peak of energy loss can lie far higher."], "values": {"unscreened_plasma_energy_of_free_electrons_eV": 2.81, "least_unscreened_plasma_energy_over_polarisations_eV": 1.84, "polarisation_of_plasmon_and_onset": "across c", "lowest_plasmon_eV": 2.94, "interband_onset_eV": null, "width_of_clear_window_above_plasmon_eV": 0.0, "reflectance_percent": {"450 nm": 48, "550 nm": 63, "633 nm": 68, "650 nm": 68}, "permittivity_at_633_nm": {"ε1": -9.2, "ε2": 8.2}, "interband_ε2": {"0.5 eV": 65, "0.75 eV": 60, "1 eV": 30, "1.25 eV": 23, "1.5 eV": 20, "2 eV": 7.5, "3 eV": 1.3, "5 eV": 5.5}, "plasmonic_quality_−ε1/ε2_at_633_nm": 1.1, "colour_CIELAB": {"L*": 84, "a*": -4, "b*": 16, "C*": 17}, "sunlight_absorbed_by_an_opaque_piece_percent": 37, "daylight_through_a_10_nm_film_percent": 54, "width_of_hyperbolic_range_eV": 0.0, "absorption_of_a_small_sphere_in_water_um2_per_um3": {"400 to 700 nm": 48, "700 to 1350 nm": 5.9}, "mean_interband_ε2_from_800_to_2500_nm": 38}, "structure": {"cell": {"a": 3.641, "c": 12.365}, "sites": [["Sc", "4f", "1/3", "2/3", 0.6165], ["S", "2a", 0, 0, 0], ["S", "2c", "1/3", "2/3", 0.25]], "relaxed_in": "r²SCAN", "starting_structure": "a calculated one from the Open Quantum Materials Database"}, "ground_state": {"method": "r²SCAN", "program": "dft", "energy_above_hull_meV_per_atom": 0, "magnetic_order": "none"}, "notes_on_the_results": {"notes": ["The free electrons' plasma energy is 2.81 eV (3.2 across c and 1.8 along c). The plasmon is given for light polarised across c, where the crystal conducts best. With the transitions between bands, the lowest plasmon lies at 2.94 eV, where that polarisation's ε₁ rises through zero and ε₂, with the free electrons' part, is 1.2. By axis, the lowest plasmons are: 2.94 eV across c and 3.10 eV (a zero at 0.20 eV is too damped) along c.", "For light polarised across c, the ε₂ of the transitions between bands is already over 1 at 0.3 eV, the lowest energy that is looked at, so no onset is given. It is over 1 at the plasmon, so no clear window, in which it would stay under 1, opens there.", "At 633 nm, depending on the polarisation, it reflects 64% across c and 74% along c, a contrast of 9 points by the unrounded values.", "Between 0.5 and 5 eV, a small sphere of it in water absorbs with its most prominent peak at 2.65 eV, where its cross-section for each volume is 93 μm² per μm³ and ε is −2.2 + 2.2i for the polarisation that absorbs most. The sphere's plasmon needs ε₁ near −3.5 and a small ε₂.", "From 0.3 eV, the lowest energy that is looked at, to 1.36 eV, ε₁ is negative for one polarisation and positive for another, and that is the widest of several such stretches. But to count as hyperbolic it has to be larger in size than ε₂ in both, and no such range is 0.05 eV wide. Within that stretch it comes nearest at 1.20 eV, where ε is −22 + 15i across c and 15 + 37i along c."]}, "run_times": {"this_property": ["r²SCAN single point with independent-particle optics (8 atoms, 576 k-points, 63 empty bands): 14 min on 4 vCPUs (AMD EPYC)."]}}